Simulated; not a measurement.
{"formula": "K2Ge3Br8", "space_group": "C2/m", "property": "spin–orbit splittings at the band edges", "method": {"name": "r²SCAN with spin–orbit coupling", "program": "dft", "known_error": "In our tests on 11 semiconductors with no atom heavier than tellurium, r²SCAN's split-off energies were typically 5% under the measured ones (in Carrier and Wei, arXiv:cond-mat/0403409), while its gaps are usually too narrow, and its spin splittings have had only one test against measurement (Sakano et al., arXiv:1205.3005)."}, "notes": ["The bands, and so the gap, were made self-consistent with spin–orbit coupling, with no atom moved.", "The crystal has an inversion, which with time reversal keeps every level twofold, so no band's spins are split.", "Coordinates of k are in the reciprocal axes of the conventional cell.", "The remaining notes are on the crystal's structure and ground state.", "The gap of a halide in r²SCAN+rVV10 is typically 25 to 35% too narrow, by our tests."], "structure": {"cell": {"a": 15.672, "b": 8.075, "c": 7.135, "beta": 107.25}, "sites": [["K", "4i", 0.2584, 0, 0.8268], ["Ge", "2a", 0, 0, 0], ["Ge", "4h", 0, 0.2584, 0.5], ["Br", "4i", 0.1134, 0, 0.3893], ["Br", "4i", 0.3923, 0, 0.5584], ["Br", "8j", 0.1039, 0.2436, 0.8935]], "relaxed_in": "r²SCAN+rVV10", "starting_structure": "a calculated one from the Alexandria database"}, "values": {"r²SCAN_gap_without_the_coupling_eV": 2.91, "r²SCAN_gap_with_the_coupling_eV": 2.88, "valence_top_at": "near k = (0.03, 0.53, 0)", "conduction_bottom_at": "zone-boundary point k = (1, 0, 0)", "valence_spin_splitting_meV": 0, "valence_spin_splitting_coefficient_α_eV_Å": 0, "conduction_spin_splitting_meV": 0, "conduction_spin_splitting_coefficient_α_eV_Å": 0}, "ground_state": {"method": "r²SCAN+rVV10", "program": "dft", "energy_above_hull_meV_per_atom": 41, "magnetic_order": "none"}, "notes_on_the_results": {"notes": ["Without the coupling, neither edge is a threefold level that lies clear of the other bands, so no split-off energy is given."]}, "run_times": {"this_property": ["r²SCAN single point, 2 runs (13 atoms): 19 s (24 k-points) and 45 s (100 k-points) on 4 vCPUs (Intel Xeon).", "r²SCAN single point with band energies, 2 runs (13 atoms, 24 k-points): 7 s (bands at 43 k-points) and 13 s (bands at 78 k-points) on 16 vCPUs (Intel Xeon).", "r²SCAN single point with band energies (13 atoms, 24 k-points, bands at 17 k-points): 29 s on 4 vCPUs (Intel Xeon).", "r²SCAN+SOC single point with band energies (13 atoms, 24 k-points, with a search for the band edges over many further k-points): 26 s on 16 vCPUs (Intel Xeon).", "Together these used 18 vCPU-minutes."]}}